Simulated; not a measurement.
{"formula": "Hf3NbAl8", "space_group": "R3m", "property": "optical response and colour of a metal", "method": {"name": "r²SCAN", "program": "dft", "known_error": "In our tests on 21 metals, its reflectance near 633 nm missed the measured one by 4 percentage points in the median, but by 19 to 28 in copper, TiN and AuAl₂, and in an earlier test by 38 in VN."}, "notes": ["The spectrum is that of independent particles, without local fields or spin–orbit coupling. The free electrons' damping isn't calculated, but taken as 0.1 eV. The transitions between bands are smeared by 0.1 eV, and their lifetimes, which would smooth peaks and dips, are left out.", "A reflectance is a flat surface's at normal incidence, and the colour is that of its mirror reflection in daylight. They and ε are means over polarisations. The film is free-standing and has that mean ε, and the sunlight is AM1.5G. The sphere is far smaller than the wavelength, and a value for a range is a mean over photon energy.", "The lowest plasmon is taken as the first energy at which ε₁ rises through zero with an ε₂ under 2, or under 5 if that zero is sharp. The strongest peak of energy loss can lie far higher. Over 8 eV ε₁ often grazes zero, so the plasmon can be many eV wide, and another zero could have counted. Its energy hasn't been tested against measurement."], "values": {"unscreened_plasma_energy_of_free_electrons_eV": 3.26, "polarisation_of_plasmon_and_onset": "none, as they are those of the mean ε", "lowest_plasmon_eV": 17.2, "interband_onset_eV": null, "reflectance_percent": {"450 nm": 57, "550 nm": 57, "633 nm": 58, "650 nm": 58}, "permittivity_at_633_nm": {"ε1": 5.5, "ε2": 31}, "interband_ε2": {"0.5 eV": 66, "0.75 eV": 41, "1 eV": 35, "1.25 eV": 29, "1.5 eV": 26, "2 eV": 30, "3 eV": 18, "5 eV": 12}, "colour_CIELAB": {"L*": 80, "a*": 1, "b*": 1, "C*": 1}, "sunlight_absorbed_by_an_opaque_piece_percent": 43, "daylight_through_a_10_nm_film_percent": 16, "width_of_hyperbolic_range_eV": 0.0, "absorption_of_a_small_sphere_in_water_um2_per_um3": {"400 to 700 nm": 11, "700 to 1350 nm": 4.2}, "mean_interband_ε2_from_800_to_2500_nm": 36}, "structure": {"cell": {"a": 5.218, "c": 25.581}, "sites": [["Hf", "3a", 0, 0, 0], ["Hf", "3a", 0, 0, 0.126], ["Hf", "3a", 0, 0, 0.5024], ["Nb", "3a", 0, 0, 0.6255], ["Al", "3a", 0, 0, 0.3134], ["Al", "3a", 0, 0, 0.8137], ["Al", "9b", 0.1664, 0.8336, 0.8971], ["Al", "9b", 0.1665, 0.8335, 0.3964]], "relaxed_in": "r²SCAN", "starting_structure": "a calculated one from the Alexandria database"}, "ground_state": {"method": "r²SCAN", "program": "dft", "energy_above_hull_meV_per_atom": 32, "magnetic_order": "none"}, "notes_on_the_results": {"notes": ["The free electrons' plasma energy is 3.26 eV (3.2 across c and 3.4 along c). The mean ε₁ first rises through zero at 0.69 eV, but with an ε₂ of 44 that is too damped to count as a plasmon. The lowest zero that is sharp, or has little loss, is the plasmon at 17.20 eV.", "The mean ε₂ of the transitions between bands is already over 1 at 0.3 eV, the lowest energy that is looked at, so no onset is given. A clear window, in which it stays under 1 just above the plasmon, is looked for only where the plasmon lies under 5 eV.", "The absorption of a small sphere of it in water has no strong, clear peak between 0.5 and 5 eV, but rises to 46 μm² per μm³ by 5 eV. The sphere's plasmon needs ε₁ near −3.5 and a small ε₂.", "From 3.75 eV to 3.86 eV, ε₁ is negative for one polarisation and positive for another. But to count as hyperbolic it has to be larger in size than ε₂ in both, and no such range is 0.05 eV wide. Within that stretch it comes nearest at 3.80 eV, where ε is −0.35 + 17i across c and 0.36 + 17i along c."]}, "run_times": {"this_property": ["r²SCAN single point with independent-particle optics (12 atoms, 338 k-points, 169-point k-mesh for the optics, 139 bands, k·p interpolation between the k-points): 1.7 min on 4 vCPUs (AMD EPYC)."]}}